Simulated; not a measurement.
{"formula": "Mg3Ru2Ga3", "space_group": "P-62m", "property": "relaxed structure and formation energy", "method": {"name": "r²SCAN", "program": "dft", "known_error": "On alloys and other crystals with few anions or none in our tests, it missed measured formation enthalpies by 0.05 eV per atom and volumes by 1.5% on average. Its competing phases and elements may have used any of our builds. Put on one zero, their energies agreed within 0.13 meV per atom in nine of ten, but about one magnetic run in fifty ended in another state."}, "notes": ["A learned potential took the relaxation's first steps, and DFT finished it. No distortion of lower symmetry was looked for, except any that an order of spins or orbitals brings, so the crystal may be unstable against one.", "The hull is built from a list of measured and predicted phases of these elements, in the same method. Most of those were relaxed by a learned potential and then loosely by DFT, which in a few left the potential's cell as it was.", "In our tests the cohesive energies of 22 transition metals missed by 0.4 eV per atom on average, and a compound carries its elements' errors in proportion.", "The states at the Fermi level are averaged over about 0.1 eV.", "The formation energy is relative to hcp Mg, hcp Ru and α-Ga.", "Our list of phases has no other structure of this formula, so none was compared."], "structure": {"cell": {"a": 7.074, "c": 3.013}, "sites": [["Mg", "3f", 0.2432, 0, 0], ["Ru", "2c", "1/3", "2/3", 0], ["Ga", "3g", 0.5835, 0, 0.5]], "relaxed_in": "r²SCAN", "before_relaxation": {"source": "a calculated one from the Alexandria database", "space_group": "P-62m", "cell": {"a": 7.136, "c": 3.046}, "sites": [["Mg", "3f", 0.2423, 0, 0], ["Ru", "2c", "1/3", "2/3", 0], ["Ga", "3g", 0.5825, 0, 0.5]]}}, "values": {"formation_energy_eV_per_atom": -0.203, "energy_above_hull_meV_per_atom": 99, "cohesive_energy_eV_per_atom": 3.48, "band_gap_eV": 0.0, "states_at_fermi_level_per_eV_per_atom": 0.5, "unenhanced_sommerfeld_coefficient_mJ_per_K2_per_mol_of_atoms": 1.18, "density_g_per_cm3": 6.16, "volume_Å3_per_atom": 16.32, "magnetic_order": "none", "dimensions_of_bonding": 3, "is_polar": false, "nearest_neighbours_Å": {"Ru–Ga": 2.61, "Mg–Ru": 2.73}, "neighbours": {"Mg": "2 Ru at 2.73 Å, 6 Ga (2 at 2.84 and 4 at 2.97 Å) and 4 Mg (2 at 2.98 and 2 at 3.01 Å)", "Ru": "6 Ga at 2.61 Å, 3 Mg at 2.73 Å and 2 Ru at 3.01 Å", "Ga": "4 Ru at 2.61 Å, 6 Mg (2 at 2.84 and 4 at 2.97 Å) and 2 Ga at 3.01 Å"}, "lowest_mixture_of_other_formulas": [{"formula": "MgRuGa2", "space_group": "P2_1/c", "share_of_atoms": 0.75, "formation_energy_eV_per_atom": -0.373, "structure_is_by_analogy": true}, {"formula": "Mg3Ru2", "space_group": "P4_132", "share_of_atoms": 0.156, "formation_energy_eV_per_atom": -0.138, "structure_is_from": "the Materials Project"}, {"formula": "Mg", "share_of_atoms": 0.094}], "energy_above_that_mixture_meV_per_atom": 99}, "notes_on_the_results": {"notes": ["No lower state came from starting with parallel or opposed spins."]}, "run_times": {"relaxation_and_ground_state": ["The learned potential PET-MAD, first guess at the structure, which DFT may not use (8 atoms): 16 s on 4 vCPUs (AMD EPYC).", "r²SCAN single point, 9 runs: from 6 s (8 atoms, 300 k-points, light settings) to 32 s (16 atoms, 150 k-points, spin-polarised, light settings) on 4 vCPUs (Intel Xeon), summing to 2.7 min.", "r²SCAN single point (16 atoms, 216 k-points, spin-polarised, light settings): 17 s on 16 vCPUs (Intel Xeon).", "r²SCAN relaxation (8 atoms, 324 k-points, 5 steps): 22 s on 4 vCPUs (Intel Xeon).", "r²SCAN single point with band energies (8 atoms, 468 k-points, bands at 176 k-points): 36 s on 4 vCPUs (Intel Xeon).", "Together these used 20 vCPU-minutes."]}}